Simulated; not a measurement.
{"formula": "LaErS3", "space_group": "P2_1/m", "property": "effective masses", "method": {"name": "r²SCAN without spin–orbit coupling or phonons, as the bare bands' conductivity masses, averaged over each edge's carriers at 300 K", "program": "Our DFT code and BoltzTraP2 26.3.1", "known_error": "We have no test with 4f electrons in the core, and in our tests against HSE06 with spin–orbit coupling, r²SCAN's mean masses were 8% off for the electrons of 12 semiconductors and 13% off for the holes of nine, which were mostly too light."}, "notes": ["A carrier's mass is the harmonic mean over directions.", "The distance to the next band is the least at one k-point, among the states within 0.1 eV of the edge.", "Real 4f levels, which are left out, can lie within the gap, and then take the place of a band edge.", "The remaining notes are on the crystal's structure and ground state.", "Er is calculated as trivalent, with its 4f electrons held in the core, so their moment and levels are left out. Its PAW file is pslibrary's, regenerated with an added f projector that was set by agreement with VASP."], "values": {"electron_mass_mₑ": 0.5, "electron_masses_by_direction_mₑ": {"along b": 0.39, "at 7° from c": 0.56, "at 7° from the normal to the bc plane": 0.61}, "electron_density_of_states_mass_mₑ": 0.49, "effective_density_of_conduction_states_at_300_K_per_cm3": 8.6e+18, "conduction_bottom_at": "Γ", "distance_to_the_next_conduction_band_eV": 0.16, "hole_mass_mₑ": 0.79, "hole_masses_by_direction_mₑ": {"at 16° from the normal to the bc plane": 0.44, "along b": 1.1, "at 16° from c": 1.6}, "hole_density_of_states_mass_mₑ": 0.79, "effective_density_of_valence_states_at_300_K_per_cm3": 1.8e+19, "valence_top_at": "Γ", "distance_to_the_next_valence_band_eV": 0.07}, "structure": {"cell": {"a": 11.081, "b": 4.005, "c": 21.63, "beta": 101.28}, "sites": [["La", "2e", 0.0913, 0.25, 0.3651], ["La", "2e", 0.1999, 0.25, 0.0362], ["La", "2e", 0.3096, 0.25, 0.2337], ["La", "2e", 0.6987, 0.25, 0.2659], ["Er", "2e", 0.0286, 0.25, 0.8499], ["Er", "2e", 0.1815, 0.25, 0.5465], ["Er", "2e", 0.447, 0.25, 0.9167], ["Er", "2e", 0.5221, 0.25, 0.587], ["S", "2e", 0.0358, 0.25, 0.2296], ["S", "2e", 0.1251, 0.25, 0.6622], ["S", "2e", 0.2538, 0.25, 0.8252], ["S", "2e", 0.3653, 0.25, 0.4647], ["S", "2e", 0.4556, 0.25, 0.1343], ["S", "2e", 0.4926, 0.25, 0.7193], ["S", "2e", 0.6422, 0.25, 0.0138], ["S", "2e", 0.6571, 0.25, 0.4021], ["S", "2e", 0.7469, 0.25, 0.6721], ["S", "2e", 0.7951, 0.25, 0.8648], ["S", "2e", 0.9133, 0.25, 0.5347], ["S", "2e", 0.9424, 0.25, 0.0575]], "relaxed_in": "r²SCAN", "starting_structure": "a calculated one from the Materials Project"}, "ground_state": {"method": "r²SCAN", "program": "our DFT code", "energy_above_hull_meV_per_atom": 0, "magnetic_order_without_4f_moments": "none"}, "notes_on_the_results": {"notes": ["The remaining notes are on the crystal's structure and ground state.", "At its size, the gap in r²SCAN is typically 20 to 40% too narrow, by our tests, and can be under half the real one."]}, "run_times": {"this_property": ["Our DFT code, r²SCAN single point with band energies, 6 runs (40 atoms, 10 k-points): from 20 s (bands at 21 k-points) to 2.5 min (bands at 320 k-points) on 16 vCPUs (AMD EPYC), summing to 8.1 min.", "BoltzTraP2, band interpolation and Boltzmann transport (40 atoms, 7 bands, 255 irreducible k-points): 6 s on 4 vCPUs (AMD EPYC).", "Together these used 2.2 vCPU-hours."]}}